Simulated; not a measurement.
{"formula": "ZnNi2O3(O2)", "space_group": "C2/m", "property": "plasma frequency and Fermi velocity", "method": {"name": "r²SCAN+U (U = 2.4 eV on Ni)", "program": "The DFT code and BoltzTraP2 26.3.1", "known_error": "In our tests on 28 metals, its plasma frequencies missed the measured ones by 13% in the median and were mostly too high, most of all in the magnets Fe and FeSn, at 1.7 and 2.6 times the measured."}, "notes": ["BoltzTraP2 interpolated the bands from 2756 irreducible k-points. The sums over the Fermi surface are at 300 K, without spin–orbit coupling. The plasma frequency is Drude's, unscreened. All electrons are taken to have one mean free path λ, which isn't calculated. Correlations that make electrons heavier are left out.", "These figures depend on the U, and this method can leave a real Mott insulator metallic.", "These are the figures of the magnetic order that is given, and can change much with that order.", "The remaining notes are on the crystal's structure and ground state.", "The crystal's O₂ or O₃ groups have unpaired electrons, which r²SCAN+U spreads into a band. The superoxides of K, Rb and Cs are really insulators (Kováčik et al., 2012, arXiv:1206.1423), and this crystal may well be one too.", "r²SCAN+U can choose the wrong magnetic order, or give one to a crystal that really has none."], "caution": "Some of these results are doubtful; see the notes after them.", "values": {"plasma_frequency_eV": 1.97, "rms_fermi_velocity_1e5_m_per_s": 3.75, "resistivity_times_mean_free_path_1e-16_ohm_m2": 49.2, "lowest_plasma_frequency_eV": 0.02, "highest_plasma_frequency_eV": 3.22, "resistivity_times_mean_free_path_along_best_axis_1e-16_ohm_m2": 18.6, "resistivity_times_mean_free_path_along_worst_axis_1e-16_ohm_m2": null}, "structure": {"cell": {"a": 10.781, "b": 3.811, "c": 10.431, "beta": 105.19}, "sites": [["Zn", "4i", 0.0955, 0, 0.2144], ["Ni", "4i", 0.2573, 0, 0.6006], ["Ni", "4i", 0.2656, 0, 0.9083], ["O", "4i", 0.0902, 0, 0.6461], ["O", "4i", 0.0938, 0, 0.7738], ["O", "4i", 0.1991, 0, 0.0634], ["O", "4i", 0.212, 0, 0.4089], ["O", "4i", 0.3659, 0, 0.7822]], "relaxed_in": "r²SCAN+U (U = 2.4 eV on Ni)", "starting_structure": "a calculated one from the Alexandria database"}, "ground_state": {"method": "r²SCAN+U", "program": "dft", "energy_above_hull_meV_per_atom": 217, "magnetic_order": "antiferromagnetic", "kind_of_order_is_decided_in_this_method": false}, "notes_on_the_results": {"notes": ["The plasma frequency is 3.22 eV along b, 1.11 along c and 0.02 normal to the bc plane, with a root mean square of 1.97.", "The resistivity times λ is 18.6 × 10⁻¹⁶ Ω m² along b, 140 along c and over 100000 normal to the bc plane, with a harmonic mean of 49.2. A product of over 999 isn't given as a value, since it is only rough, and the k-mesh's noise can make it far too low.", "A plasma frequency under 0.2 eV may be mostly the k-mesh's noise.", "The remaining notes are on the crystal's structure and ground state.", "The magnetic order is undecided, since the lowest states are too close to rank with confidence."]}, "run_times": {"this_property": ["r²SCAN+U single point with band energies, 20 runs (32 atoms, 240 k-points, spin-polarised): from 69 s (bands at 56 k-points) to 2.3 min (bands at 320 k-points) on 16 vCPUs (AMD EPYC), summing to 39 min.", "BoltzTraP2, band interpolation and Boltzmann transport, 5 runs (32 atoms, 8 bands): from 3 s (143 irreducible k-points) to 43 s (2,756 irreducible k-points) on 4 vCPUs, summing to 62 s.", "Together these used 10 vCPU-hours."]}}